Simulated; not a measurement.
{"formula": "La2Mg17", "space_group": "R-3m", "property": "relaxed structure and formation energy", "method": {"name": "r²SCAN", "program": "dft", "known_error": "On alloys and other crystals with few anions or none in our tests, it missed measured formation enthalpies by 0.05 eV per atom and volumes by 1.5% on average. Its competing phases and elements may have used any of our builds. Put on one zero, their energies agreed within 0.13 meV per atom in nine of ten, but about one magnetic run in fifty ended in another state."}, "notes": ["A learned potential took the relaxation's first steps, and DFT finished it. No distortion of lower symmetry was looked for, except any that an order of spins or orbitals brings, so the crystal may be unstable against one.", "The hull is built from a list of measured and predicted phases of these elements, in the same method. Most of those were relaxed by a learned potential and then loosely by DFT, which in a few left the potential's cell as it was.", "The states at the Fermi level are averaged over about 0.1 eV.", "A label such as Mg1 counts that element's sites, in the structure's order.", "The formation energy is relative to double hcp La and hcp Mg."], "structure": {"cell": {"a": 10.329, "c": 15.263}, "sites": [["La", "6c", 0, 0, 0.3327], ["Mg", "6c", 0, 0, 0.0987], ["Mg", "9d", 0.5, 0, 0.5], ["Mg", "18f", 0.2986, 0, 0], ["Mg", "18h", 0.1639, 0.8361, 0.4859]], "relaxed_in": "r²SCAN", "before_relaxation": {"source": "a calculated one from the Alexandria database", "space_group": "R-3m", "cell": {"a": 10.347, "c": 15.288}, "sites": [["La", "6c", 0, 0, 0.332], ["Mg", "6c", 0, 0, 0.0989], ["Mg", "9d", 0.5, 0, 0.5], ["Mg", "18f", 0.2991, 0, 0], ["Mg", "18h", 0.1632, 0.8368, 0.4854]]}}, "values": {"formation_energy_eV_per_atom": -0.092, "energy_above_hull_meV_per_atom": 0, "cohesive_energy_eV_per_atom": 2.04, "band_gap_eV": 0.0, "states_at_fermi_level_per_eV_per_atom": 0.41, "unenhanced_sommerfeld_coefficient_mJ_per_K2_per_mol_of_atoms": 0.97, "density_g_per_cm3": 2.44, "volume_Å3_per_atom": 24.74, "magnetic_order": "none", "dimensions_of_bonding": 3, "is_polar": false, "nearest_neighbours_Å": {"Mg–Mg": 2.96, "La–Mg": 3.57}, "neighbours": {"La": "19 Mg at 3.57 to 4.03 Å", "Mg1": "13 Mg at 3.01 to 3.43 Å and 1 La at 3.57 Å", "Mg2": "10 Mg (4 at 2.99, 4 at 3.01 and 2 at 3.16 Å) and 2 La at 3.91 Å [icosahedron]", "Mg3": "10 Mg at 2.99 to 3.43 Å and 2 La at 3.64 Å", "Mg4": "9 Mg at 2.96 to 3.28 Å and 3 La (1 at 3.75, 1 at 3.82 and 1 at 4.03 Å) [distorted icosahedron]"}, "lowest_mixture_of_other_formulas": [{"formula": "La5Mg41", "space_group": "I4/m", "share_of_atoms": 0.892, "formation_energy_eV_per_atom": -0.087, "structure_is_from": "the Materials Project"}, {"formula": "LaMg12", "space_group": "I4/mmm", "share_of_atoms": 0.108, "formation_energy_eV_per_atom": -0.069, "structure_is_from": "the Materials Project"}], "energy_above_that_mixture_meV_per_atom": -7}, "measured": ["Measured on La2Mg17 (P63/mmc): volume 25.05 Å³/atom (diffraction)."], "notes_on_the_results": {"notes": ["Another structure of this formula, a measured one (COD 1523594) in space group P6_3/mmc, is level with the crystal, and has nearly the same volume.", "The relaxed crystal is itself among the listed phases, one built by analogy with a form of La₂Zn₁₇.", "No lower state came from starting with parallel or opposed spins."]}, "run_times": {"relaxation_and_ground_state": ["The learned potential PET-MAD, first guess at the structure, which DFT may not use (19 atoms): 10 s on 4 vCPUs (Intel Xeon).", "r²SCAN single point, 4 runs (19 atoms): from 18 s (80 k-points, light settings) to 39 s (3×3×3 k-mesh, spin-polarised) on 4 vCPUs (Intel Xeon), summing to 1.9 min.", "r²SCAN single point, 7 runs: from 4 s (19 atoms, 80 k-points, spin-polarised, light settings) to 21 s (38 atoms, 50 k-points, spin-polarised, light settings) on 16 vCPUs, summing to 89 s.", "r²SCAN relaxation (19 atoms, 108 k-points, 5 steps): 17 s on 16 vCPUs (Intel Xeon).", "r²SCAN single point with band energies (19 atoms, 108 k-points, bands at 69 k-points): 7 s on 16 vCPUs (AMD EPYC).", "Together these used 38 vCPU-minutes."]}}